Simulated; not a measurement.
{"step": "CCHCH2CHCCH2CH2CO* + O* → CCHCH2CHCCHCH2CO* + OH*", "face": "Ir(111)", "about": "Part of a network of reactions for the thermal atomic layer deposition of Ir on itself. The slab was cut from the crystal at rev-vdW-DF2's lattice (a = 3.859 Å), and is 11.1 Å thick, with its lowest 67% of atoms held. In rev-vdW-DF2's tests of this slab with Cl, CO and an adatom, a finer k-mesh than the energies' moved an energy of adsorption by up to 0.02 eV (1.0%), a wider cell (where the site was the same) by 0.05 eV (2.3%), and more held layers by 0.06 eV (2.9%), where the percentages are of those energies' mean size.", "method": "Plane-wave PAW DFT in our DFT code. rev-vdW-DF2 made the structures and vibrations, from starts that learned potentials proposed, and r²SCAN+rVV10, optB88-vdW and RPBE are single points on those structures. optB88-vdW is close kin to rev-vdW-DF2, so their agreement shows little, and RPBE has no dispersion, so it binds large fragments too weakly. A star marks what is adsorbed. Each fragment is alone in its cell on a clean face, where a film that grows is crowded and rough. Energies are electronic, with no zero-point energy unless they say so. The slab is Ir150, with its lowest 100 atoms held, in a cell of 1.61 nm² by 27.5 Å, with a dipole correction. Its k-mesh is 2×2 shifted for structures and 3×3 shifted for energies, which are extrapolated from a Gaussian smearing of 0.2 eV. Each energy had a search for lower electronic states. rev-vdW-DF2's also tested for a magnet, and the other methods have spin only where it found one. Wavenumbers are with the slab held still, so by the reduced mass the stretch of a bond to one of its atoms is too low, by up to about half where that atom is much the lighter. Reactants and products are each at their lowest found, and apart, from runs that aren't among those timed here. Atoms count as bonded within 1.22 times the sum of their covalent radii plus 0.1 Å, and hollows of different stacking aren't told apart.", "search": "The learned potential PET-MAD began 18 scans and 40 guesses with the bonds half made, and refined the lowest, which it also tried at 24 other places. Another learned potential climbed from 32 copies of the lowest tops. DFT tried 3 of the lowest paths, and a lower one may exist. Moves between sites and conformers are taken to be faster than the step. One calculator jumped between all these structures, which is the likely cause of any warning on its trajectory's energy.", "known_errors": ["Against 15 barriers of small molecules on Ru, Rh, Ir and NiAl, derived from measurements (three are those of functionals that match molecular beams, one of them RPBE), the mean absolute error was 0.41 eV (46% of the mean size) in rev-vdW-DF2, 0.50 (55%) in r²SCAN+rVV10, 0.35 (39%) in optB88-vdW and 0.16 (18%) in RPBE. On average rev-vdW-DF2 put the 7 from the gas 0.56 eV (77%) too low, the 5 splittings on the surface 0.29 eV (31%) too low and the 3 recombinations 0.28 eV (22%) too high. In rev-vdW-DF2, 29 differences between them of over 0.2 eV (0.87 on average) were 58% off, and 86% had the right sign. So rev-vdW-DF2 missed our pass mark (0.2 eV and 25%, with differences under 50% off and 85% right in sign). RPBE met it. Trends between faces are barely tested. No measured case had a halogen, a precursor or a large ligand, or was on Mo or a silicide.", "A random 162 steps were searched again on PET-MAD alone, about three times as hard and from another seed. In rev-vdW-DF2 its top was over 0.1 eV lower (about 14% of a typical barrier) in 24, and that much higher in 11. Only 10 of the lower ones were converged saddles that lead to the products, and those were at most 0.5 eV lower.", "As a test of the program alone, VASP made r²SCAN+rVV10 single points on the same structures for 1099 steps of smaller fragments without spin. Its barriers differed from our DFT code's by a mean 0.004 eV (0.6% of their mean size), and by at most 0.03."], "outcome": "The top is a saddle that was converged on DFT's forces, with a negative curvature along its mode. DFT relaxations from its two sides gave the structures before and after it. Those could stop at 0.05 eV/Å, so either may be a shelf and no true minimum.", "top_above_the_reactants_eV": {"rev-vdW-DF2": 1.31, "r²SCAN+rVV10": 1.34, "optB88-vdW": 1.4, "RPBE": 1.41, "range": "0.10 eV, 7% of their mean size (0.09 eV without RPBE)"}, "reaction_energy_eV": {"rev-vdW-DF2": 0.21, "r²SCAN+rVV10": 0.13, "optB88-vdW": 0.26, "RPBE": 0.24, "range": "0.13 eV, 62% of their mean size (0.13 eV without RPBE)", "signs": "agree"}, "rates": {"about": "By transition-state theory, at kT/h over the highest in free energy of the top and the two sides, with no tunnelling, diffusion or count of equivalent paths. Where two fragments meet, a constant is per site, and is to be multiplied by both coverages. The adsorbate's atoms vibrate harmonically on a rigid slab, with imaginary modes and those under 50 cm⁻¹ raised to that, which understates the entropy of what is loosely bound.", "°C": [200, 300, 400], "forward": {"rev-vdW-DF2_zero_point_change_to_the_top_eV": -0.16, "rev-vdW-DF2_prefactor_over_the_top_at_300_°C_per_s": "8.0e+12", "log10_rate_constant_per_s": {"rev-vdW-DF2": [0.6, 2.8, 4.3], "r²SCAN+rVV10": [0.3, 2.6, 4.2], "optB88-vdW": [-0.3, 2.0, 3.7], "RPBE": [-0.5, 1.9, 3.6], "range": [1.1, 0.9, 0.7], "range_without_RPBE": [0.9, 0.8, 0.6]}}, "backward": {"rev-vdW-DF2_zero_point_change_to_the_top_eV": -0.14, "rev-vdW-DF2_prefactor_over_the_top_at_300_°C_per_s": "3.5e+12", "log10_rate_constant_per_s": {"rev-vdW-DF2": [2.3, 4.1, 5.4], "r²SCAN+rVV10": [1.2, 3.2, 4.6], "optB88-vdW": [1.9, 3.8, 5.1], "RPBE": [1.6, 3.5, 4.9], "range": [1.1, 0.9, 0.8], "range_without_RPBE": [1.1, 0.9, 0.8]}}}, "in_rev-vdW-DF2": {"apart": {"CCHCH2CHCCH2CH2CO*": "C to 3 Ir; C to 1 Ir (×3); C to 2 Ir; O to 1 Ir", "O*": "O to 3 Ir", "CCHCH2CHCCHCH2CO*": "C to 3 Ir; C to 1 Ir (×4); C to 2 Ir; O to 1 Ir", "OH*": "O to 2 Ir"}, "along_the_path": {"before": {"eV_against_the_top_on_the_structures_mesh": -1.35, "parting_C10–H11_Å": 1.11, "forming_H11–O18_Å": 3.42, "bonded": "C to 3 Ir; C to 1 Ir (×3); C to 2 Ir; O to 1 Ir; O to 3 Ir"}, "top": {"eV_against_the_top_on_the_structures_mesh": 0.0, "parting_C10–H11_Å": 1.34, "forming_H11–O18_Å": 1.43, "bonded": "C to 3 Ir; C to 1 Ir (×4); C to 2 Ir; O to 1 Ir; O to 2 Ir"}, "after": {"eV_against_the_top_on_the_structures_mesh": -0.89, "parting_C10–H11_Å": 2.17, "forming_H11–O18_Å": 0.98, "bonded": "C to 3 Ir; C to 1 Ir (×4); C to 2 Ir; O to 1 Ir; O to 2 Ir"}}, "at_the_top": {"bonds_to_the_slab_Å": {"C1–Ir(s)": [1.98, 2.01, 2.13], "C2–Ir(s)": [2.21], "C7–Ir(s)": [2.12], "C9–Ir(s)": [2.07, 2.14], "C10–Ir(s)": [2.4], "C16–Ir(s)": [1.97], "O17–Ir(s)": [2.19], "O18–Ir(s)": [2.06, 2.07]}, "own_bonds_Å": {"C1–C2": 1.42, "C2–C4": 1.51, "C4–C7": 1.53, "C7–C9": 1.48, "C9–C10": 1.49, "C10–H11": 1.34, "C10–C13": 1.54, "C13–C16": 1.51, "C16–O17": 1.27}, "bader_charge_e": -1.39, "bader_charges_e": {"C1": -0.38, "C2": -0.06, "C4": 0.06, "C7": -0.08, "C9": -0.21, "C10": -0.15, "C13": 0.04, "C16": 0.67, "O17": -1.03, "O18": -0.82}, "work_function_eV": {"clean": 5.75, "with_it": 4.9}, "d_band_centre_of_the_bonded_atoms_when_clean_eV": -2.13, "largest_move_of_a_slab_atom_Å": 0.29, "wavenumbers_cm-1": "1294i 127 158 187 216 231 274 292 322 335 374 376 387 432 448 479 503 532 562 582 610 643 729 781 854 858 867 891 923 987 997 1056 1069 1117 1122 1173 1182 1202 1224 1247 1275 1321 1344 1364 1384 1392 1405 2847 2923 2928 2932 2961 2985 3026", "structure_Å": "C1 0.00 0.00 1.36; C2 0.11 -1.12 2.22; H3 -0.79 -1.45 2.74; C4 1.41 -1.50 2.87; H5 1.42 -2.59 3.05; H6 1.45 -1.02 3.88; C7 2.68 -1.12 2.11; H8 3.56 -1.50 2.65; C9 2.82 0.31 1.73; C10 3.84 1.15 2.43; H11 5.03 1.42 1.86; H12 4.31 0.54 3.22; C13 3.47 2.54 2.95; H14 4.18 2.85 3.73; H15 2.46 2.51 3.40; C16 3.45 3.60 1.88; O17 3.92 4.75 2.11; O18 6.30 2.00 1.59; Ir(s) 0.04 -1.71 0.09; Ir(s) -1.32 0.78 0.10; Ir(s) 1.46 0.85 0.27; Ir(s) 2.80 -1.70 0.07; Ir(s) 4.13 0.70 0.09; Ir(s) 2.79 3.18 0.07; Ir(s) 4.17 5.50 0.06; Ir(s) 6.88 0.73 0.07; Ir(s) 5.60 3.10 0.00"}}, "notes": ["Whatever has over nine atoms other than H is in a wider cell than the rest. Each energy is taken against its own cell's clean slab."], "run_times": ["a search for a fragment's poses with the learned potential PET-MAD (167 atoms): 1,121 s on 16 vCPUs (AMD EPYC).", "a search for a step's saddles with the learned potential PET-MAD (168 atoms): 2,490 s on 16 vCPUs (AMD EPYC).", "rev-vdW-DF2 search for a saddle and its ends in our DFT code, with the learned potential PET-MAD choosing the steps, 2 runs (168 atoms): 1,587 to 1,934 s each on 16 vCPUs (AMD EPYC).", "rev-vdW-DF2 relaxation of a slab in our DFT code (150 atoms): 177 s on 16 vCPUs (AMD EPYC).", "a run of our DFT code that needed more memory, 2 runs (150 to 168 atoms): 240 to 420 s each on 16 vCPUs (AMD EPYC).", "rev-vdW-DF2 single point on a slab in our DFT code, with a search for lower electronic states, 2 runs (150 to 168 atoms): 639 to 1,069 s each on 32 vCPUs (AMD EPYC, Intel Xeon).", "r²SCAN+rVV10 single point on a slab in our DFT code, with a search for lower electronic states, 2 runs (150 to 168 atoms): 447 to 871 s each on 16 vCPUs (AMD EPYC).", "optB88-vdW single point on a slab in our DFT code, with a search for lower electronic states, 2 runs (150 to 168 atoms): 182 to 317 s each on 16 vCPUs (AMD EPYC).", "RPBE single point on a slab in our DFT code, with a search for lower electronic states, 2 runs (150 to 168 atoms): 120 to 429 s each on 16 vCPUs (AMD EPYC, Intel Xeon).", "rev-vdW-DF2 single point on a slab in our DFT code, with a search for lower electronic states (150 atoms): 62 s on 16 vCPUs (AMD EPYC).", "searches for saddles and their ends with a learned potential, and not DFT (168 atoms): 14 s on one shared H100.", "rev-vdW-DF2 force constants of an adsorbate by finite differences in our DFT code, 3 runs (168 atoms): 2,181 to 2,601 s each on 16 vCPUs (AMD EPYC)."]}